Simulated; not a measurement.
{"formula": "Th2RuIr3Si4", "space_group": "P-4m2", "property": "plasma frequency and Fermi velocity", "method": {"name": "r²SCAN", "program": "The DFT code and BoltzTraP2 26.3.1", "known_error": "In our tests on 28 metals, its plasma frequencies missed the measured ones by 13% in the median and were mostly too high, most of all in the magnets Fe and FeSn, at 1.7 and 2.6 times the measured."}, "notes": ["BoltzTraP2 interpolated the bands from 126 irreducible k-points. The sums over the Fermi surface are at 300 K, without spin–orbit coupling. The plasma frequency is Drude's, unscreened. All electrons are taken to have one mean free path λ, which isn't calculated. Correlations that make electrons heavier are left out."], "values": {"plasma_frequency_eV": 3.52, "rms_fermi_velocity_1e5_m_per_s": 4.49, "resistivity_times_mean_free_path_1e-16_ohm_m2": 18.6, "lowest_plasma_frequency_eV": 1.42, "highest_plasma_frequency_eV": 4.19, "resistivity_times_mean_free_path_along_best_axis_1e-16_ohm_m2": 13.3, "resistivity_times_mean_free_path_along_worst_axis_1e-16_ohm_m2": 93.0}, "structure": {"cell": {"a": 4.212, "c": 9.767}, "sites": [["Th", "2g", 0, 0.5, 0.2544], ["Ru", "1a", 0, 0, 0], ["Ir", "1b", 0.5, 0.5, 0], ["Ir", "2g", 0, 0.5, 0.6267], ["Si", "1c", 0.5, 0.5, 0.5], ["Si", "1d", 0, 0, 0.5], ["Si", "2g", 0, 0.5, 0.8757]], "relaxed_in": "r²SCAN", "starting_structure": "a calculated one from the Alexandria database"}, "ground_state": {"method": "r²SCAN", "program": "dft", "energy_above_hull_meV_per_atom": 0, "magnetic_order": "none"}, "notes_on_the_results": {"notes": ["The plasma frequency is 4.19 eV in the ab plane and 1.42 along c, with a root mean square of 3.52. On their own k-mesh, these sums have 0.41 states per eV and atom at the Fermi level.", "The resistivity times λ is 13.3 × 10⁻¹⁶ Ω m² in the ab plane and 93.0 along c, with a harmonic mean of 18.6."]}, "run_times": {"this_property": ["r²SCAN single point with band energies (10 atoms, 256 k-points, bands at 56 k-points): 39 s on 4 vCPUs (Intel Xeon).", "r²SCAN single point with band energies, 2 runs (10 atoms, 256 k-points): 10 s (bands at 126 k-points) and 27 s (bands at 320 k-points) on 16 vCPUs (Intel Xeon).", "BoltzTraP2, band interpolation and Boltzmann transport, 2 runs (10 atoms, 6 bands): 4 s (126 irreducible k-points) and 5 s (56 irreducible k-points) on 4 vCPUs (AMD EPYC).", "Together these used 13 vCPU-minutes."]}}